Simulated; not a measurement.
{"formula": "C", "crystal": "diamond", "space_group": "Fd-3m", "property": "how much a point defect lowers the lattice thermal conductivity", "of": {"defect": "F between the atoms", "charge": 0, "unpaired_electrons": 1, "masses_amu": {"F": 19.0}, "1e20_per_cm3_as_percent_of_the_atoms": 0.056}, "series": ["Defects between the atoms in diamond, at a charge of 0, as scatterers of heat", "F between the atoms in diamond, at each charge, as a scatterer of heat", "F between the atoms in different crystals, at a charge of 0, as a scatterer of heat"], "method": {"programs": "VASP 6.6.1 for the forces, phono3py 4.13 for three-phonon scattering and the Boltzmann equation, FourPhonon 1.3 for four-phonon scattering, and our own scripts for the sum over the three lowest branches, isotope scattering (by Tamura's formula), relaxations, force constants and T-matrix", "steps": ["The defect's spin and starting structure were taken from a separate search of ours in VASP, among several structures. By that search's energies in r²SCAN, set against HSE06's band edges, this is its stable charge for Fermi levels from 3.39 to 5.04 eV above the valence-band top, in a gap of 5.3 eV.", "It was relaxed in r²SCAN in supercells of 64 and 216 sites, and from r²SCAN's structure in HSE06 and in PBEsol in 64, each at that method's own lattice constants, with its spin held. Since one k-point can distort a defect in the small supercell, r²SCAN relaxed it there with 4 symmetric ones, and the force that one alone then leaves was taken out of the other two methods' relaxations. Its distances and stretching constants are given for the large supercell in r²SCAN, and for the small one in the other two. ", "In each of those, force constants were calculated for the guest and its first neighbours, and for any far-moved or spin-bearing atoms and their neighbours, by moves of ±0.02 Å, with symmetry used for equivalent atoms. In r²SCAN's small supercell that was done for the nearest 16 atoms, out to about the second neighbours, and every method takes the outer ones' part from there. HSE06 and PBEsol take the change from the small supercell to the large one from r²SCAN. Further out, to about 7 Å, the change in the force constants comes from the defect's strain and the pure crystal's third-order constants.", "Each phonon's rate of scattering is the T-matrix's, which holds to all orders for one defect in an endless crystal (after Mingo and others, 2010). It's averaged over the defect's orientations, multiplied by the concentration, and added to the phonon's other rates. A rate that is given for a frequency is a weighted mean over the phonons within about 12% of it, each scaled to it as the fourth power (or within about 20% and as the square, for the pure crystal's). So near a sharp resonance it can be far from the rate at that very frequency. Mass and bonds interfere, so their separate parts don't add up to the whole. A resonance here is a frequency at which one scattering channel's phase shift rises through an odd multiple of π/2, where that channel scatters as strongly as it can. It may be sharp or very broad, and is counted only if the shift goes on by at least 0.1π before it falls back. The shifts are found with the crystal's spectrum smoothed over about 0.2% of its highest frequency, so a resonance that needs a sharper feature of that spectrum, such as a flat band's edge, isn't counted. In 200 tests on coarser grids of frequencies and wavevectors, 96% gave the same result within 3%. In the others the lowest resonance moved by up to 60%, or was found on only one grid.", "The pure crystal was relaxed in each method, at 0 K and with no thermal expansion. HSE06's was relaxed in r²SCAN with the hybrid's change in the forces and stress added, as found in a supercell of 64 atoms.", "Its harmonic force constants come from moving each atom by ±0.02 Å, in r²SCAN in a supercell of 216 atoms. HSE06's and PBEsol's are those, plus the method's own difference from r²SCAN in 64 atoms. Each supercell has one k-point, away from Γ, and a cutoff of 420 eV.", "Its third- and fourth-order constants were fitted to the forces in small, randomly shaken supercells, in r²SCAN and in PBEsol. HSE06 has no fit of its own. It takes r²SCAN's, with the third order multiplied by 1.06, the ratio of the two methods' cubic forces in one shaken supercell.", "The conductivity is the lattice's alone, with three-phonon, four-phonon and natural isotope scattering, and is a mean over directions unless one is named. Relaxation times were summed over a mesh of 29,791 wavevectors, except in the three lowest branches, which our own script summed over 6,000 distinct ones that crowd towards Γ. There the three- and four-phonon rates are interpolated, with the three-phonon ones near Γ calculated on meshes two and four times as fine. For longer waves than were calculated, both are taken to fall as the square of the frequency. What the full solution of the Boltzmann equation adds to the relaxation times' result was taken from a mesh of 9,261 wavevectors, and the tunnelling between branches was added."], "known_error": "This method missed our pass mark against measurements at 300 K. For 11 impurities that give few free carriers, r²SCAN's added thermal resistivity is typically off by a factor of 1.6, either way, where the mark was 1.5. The worst three are off by 2.5 to 3, and the conductivity itself typically by 22%. Of 21 pairs of their samples that differ clearly, 15 are in the right order. A twelfth impurity gave no result. No interstitial is in that check. The change in the force constants is cut off beyond the nearest atoms, in every method alike. Against r²SCAN's own forces for a frozen sound wave, on ten dopants, that put the bonds' part of the scattering off by about 10% in the middle of the acoustic band, and by a typical factor of 1.5 (2.7 at worst) at the lowest frequencies tested, either way. Against published calculations of 12 defects, r²SCAN's added resistivity is within 40% for nine. For three shallow dopants it's about two to four times smaller than theirs, which we haven't explained."}, "results": {"r²SCAN": {"mean_conductivity_at_300_K_W_per_m_K": {"pure": 2250, "1e17 per cm³": 2240, "1e18 per cm³": 2180, "1e19 per cm³": 1800, "1e20 per cm³": 847, "1e21 per cm³": 225}, "defects_per_cm3_that_lower_it_by": {"a tenth": 3.9e+18, "half": 5.2e+19}, "with_1e20_defects_per_cm3": {"fall_at_300_K_percent": 62, "added_thermal_resistivity_at_300_K_m_K_per_kW": 0.74, "conductivity_at_300_K_with_part_of_the_scattering_W_per_m_K": {"the change of the bonds alone, as if the guest had no mass": 581}, "other_conductivities_W_per_m_K": {"at 200 K": {"pure": 4770, "with_defects": 1210}, "at 400 K": {"pure": 1540, "with_defects": 694}, "at 600 K": {"pure": 964, "with_defects": 538}, "with boundaries that limit free paths to 20 nm, at 300 K": {"pure": 77.9, "with_defects": 67.1}, "with boundaries that limit free paths to 100 nm, at 300 K": {"pure": 314, "with_defects": 210}, "with boundaries that limit free paths to 1000 nm, at 300 K": {"pure": 1220, "with_defects": 524}}, "below_which_half_of_the_heat_is_carried_by_relaxation_times_at_300_K": {"frequency_THz": {"pure": 14}, "free_path_nm": {"pure": 500}}, "mean_scattering_rates_of_phonons_at_300_K_per_ns": {"4 THz": {"by_the_defects": 1.5, "by_their_bonds_alone": 1.0, "in_the_pure_crystal": 4.3}, "6 THz": {"by_the_defects": 170, "by_their_bonds_alone": 13, "in_the_pure_crystal": 8.7}, "8 THz": {"by_the_defects": 9.0, "by_their_bonds_alone": 250, "in_the_pure_crystal": 13}, "12 THz": {"by_the_defects": 13, "by_their_bonds_alone": 110, "in_the_pure_crystal": 19}, "16 THz": {"by_the_defects": 56, "by_their_bonds_alone": 100, "in_the_pure_crystal": 21}, "24 THz": {"by_the_defects": 84, "by_their_bonds_alone": 99, "in_the_pure_crystal": 40}}}, "the_guest's_neighbours": [{"to": "1 C", "distance_Å": 1.29, "stretching_constant_eV_per_Å2": 35.7}, {"to": "1 C", "distance_Å": 1.58, "stretching_constant_eV_per_Å2": 9.3}, {"to": "1 C", "distance_Å": 1.94, "stretching_constant_eV_per_Å2": 13.1}, {"to": "2 C", "distance_Å": 2.0, "stretching_constant_eV_per_Å2": 13.6}], "principal_stiffnesses_against_moving_that_atom_alone_eV_per_Å2": {"F": [5.1, 10.2, 86.5]}}, "HSE06": {"mean_conductivity_at_300_K_W_per_m_K": {"pure": 2510, "1e17 per cm³": 2500, "1e18 per cm³": 2430, "1e19 per cm³": 2010, "1e20 per cm³": 944, "1e21 per cm³": 244}, "defects_per_cm3_that_lower_it_by": {"a tenth": 3.8e+18, "half": 5.3e+19}, "with_1e20_defects_per_cm3": {"fall_at_300_K_percent": 62, "added_thermal_resistivity_at_300_K_m_K_per_kW": 0.66, "conductivity_at_300_K_with_part_of_the_scattering_W_per_m_K": {"the change of the bonds alone, as if the guest had no mass": 648}, "other_conductivities_W_per_m_K": {"at 200 K": {"pure": 5440, "with_defects": 1320}, "at 400 K": {"pure": 1700, "with_defects": 773}, "at 600 K": {"pure": 1060, "with_defects": 600}, "with boundaries that limit free paths to 20 nm, at 300 K": {"pure": 79.3, "with_defects": 69.0}, "with boundaries that limit free paths to 100 nm, at 300 K": {"pure": 323, "with_defects": 219}, "with boundaries that limit free paths to 1000 nm, at 300 K": {"pure": 1300, "with_defects": 564}}, "below_which_half_of_the_heat_is_carried_by_relaxation_times_at_300_K": {"frequency_THz": {"pure": 14}, "free_path_nm": {"pure": 580}}, "mean_scattering_rates_of_phonons_at_300_K_per_ns": {"4 THz": {"by_the_defects": 1.3, "by_their_bonds_alone": 1.0, "in_the_pure_crystal": 3.3}, "6 THz": {"by_the_defects": 120, "by_their_bonds_alone": 13, "in_the_pure_crystal": 6.9}, "8 THz": {"by_the_defects": 10, "by_their_bonds_alone": 270, "in_the_pure_crystal": 11}, "12 THz": {"by_the_defects": 12, "by_their_bonds_alone": 91, "in_the_pure_crystal": 17}, "16 THz": {"by_the_defects": 53, "by_their_bonds_alone": 100, "in_the_pure_crystal": 19}, "24 THz": {"by_the_defects": 81, "by_their_bonds_alone": 95, "in_the_pure_crystal": 38}}}, "the_guest's_neighbours": [{"to": "1 C", "distance_Å": 1.27, "stretching_constant_eV_per_Å2": 42.5}, {"to": "1 C", "distance_Å": 1.56, "stretching_constant_eV_per_Å2": 10.8}, {"to": "1 C"}, {"to": "2 C", "distance_Å": 1.97, "stretching_constant_eV_per_Å2": 14.4}], "principal_stiffnesses_against_moving_that_atom_alone_eV_per_Å2": {"F": [5.1, 10.5, 94.2]}}, "PBEsol": {"mean_conductivity_at_300_K_W_per_m_K": {"pure": 2220, "1e17 per cm³": 2210, "1e18 per cm³": 2150, "1e19 per cm³": 1740, "1e20 per cm³": 798, "1e21 per cm³": 208}, "defects_per_cm3_that_lower_it_by": {"a tenth": 3.5e+18, "half": 4.7e+19}, "with_1e20_defects_per_cm3": {"fall_at_300_K_percent": 64, "added_thermal_resistivity_at_300_K_m_K_per_kW": 0.8, "conductivity_at_300_K_with_part_of_the_scattering_W_per_m_K": {"the change of the bonds alone, as if the guest had no mass": 570}, "other_conductivities_W_per_m_K": {"at 200 K": {"pure": 4770, "with_defects": 1160}, "at 400 K": {"pure": 1510, "with_defects": 655}, "at 600 K": {"pure": 934, "with_defects": 512}, "with boundaries that limit free paths to 20 nm, at 300 K": {"pure": 79.5, "with_defects": 67.8}, "with boundaries that limit free paths to 100 nm, at 300 K": {"pure": 319, "with_defects": 206}, "with boundaries that limit free paths to 1000 nm, at 300 K": {"pure": 1210, "with_defects": 487}}, "below_which_half_of_the_heat_is_carried_by_relaxation_times_at_300_K": {"frequency_THz": {"pure": 14}, "free_path_nm": {"pure": 490}}, "mean_scattering_rates_of_phonons_at_300_K_per_ns": {"4 THz": {"by_the_defects": 0.72, "by_their_bonds_alone": 2.6, "in_the_pure_crystal": 4.1}, "6 THz": {"by_the_defects": 6.2, "by_their_bonds_alone": 120, "in_the_pure_crystal": 8.2}, "8 THz": {"by_the_defects": 130, "by_their_bonds_alone": 110, "in_the_pure_crystal": 13}, "12 THz": {"by_the_defects": 17, "by_their_bonds_alone": 62, "in_the_pure_crystal": 19}, "16 THz": {"by_the_defects": 70, "by_their_bonds_alone": 100, "in_the_pure_crystal": 22}, "24 THz": {"by_the_defects": 96, "by_their_bonds_alone": 100, "in_the_pure_crystal": 42}}}, "the_guest's_neighbours": [{"to": "1 C", "distance_Å": 1.31, "stretching_constant_eV_per_Å2": 25.1}, {"to": "1 C", "distance_Å": 1.53, "stretching_constant_eV_per_Å2": 3.2}, {"to": "1 C"}, {"to": "2 C", "distance_Å": 1.97, "stretching_constant_eV_per_Å2": 13.9}], "principal_stiffnesses_against_moving_that_atom_alone_eV_per_Å2": {"F": [4.5, 12.1, 70.2]}}}, "structure": {"host": {"cell_in_Å": {"r²SCAN": {"a": 3.561}, "HSE06": {"a": 3.543}, "PBEsol": {"a": 3.555}}, "sites_in_r²SCAN": [["C", "8a", 0.125, 0.125, 0.125]], "origin_choice": 2, "starting_structure": "a measured one from the Crystallography Open Database"}, "the_guest's_place_in_r²SCAN_as_fractions_of_the_cell": [0.973, 0.072, 0.973], "nearby_atoms_in_r²SCAN_in_Å_from_the_guest_with_x_along_a_and_y_in_the_plane_of_a_and_b": [["F", 0.0, 0.0, 0.0], ["C", 0.84, 0.49, 0.84], ["C", -0.76, -1.15, -0.76], ["C", -1.37, 0.1, -1.37], ["C", 1.57, 1.2, -0.27], ["C", -0.27, 1.2, 1.57], ["C", 0.48, -1.69, -1.33], ["C", -1.33, -1.69, 0.48], ["C", 1.51, -0.65, 1.51], ["C", 0.56, 1.97, -1.2], ["C", -1.2, 1.97, 0.56], ["C", -0.37, 1.04, -2.13], ["C", -2.13, 1.04, -0.37], ["C", -1.2, 0.2, 2.32], ["C", 2.32, 0.2, -1.2], ["C", 1.4, -0.71, -2.11], ["C", -2.11, -0.71, 1.4]]}, "notes": {"on all the methods": ["These values are for this defect alone, spread at random, with no clusters or precipitates. The higher concentrations may be far more than the crystal can dissolve.", "Scattering by the defect's spin, or by its hopping between equivalent distortions, is left out.", "Spin–orbit coupling is left out.", "In r²SCAN, the added resistivity at 1e20 per cm³ changes by 0.84% without the finest mesh of wavevectors, by relaxation times, and by 1.2% if the second neighbours' own force constants come from the strain alone.", "In the small supercell, one k-point leaves a force of up to 0.19 eV/Å in r²SCAN on the structure that was relaxed with several. So the defect feels its periodic images strongly there, and the other methods' differences from r²SCAN are less sure.", "The pure crystal's own force constants and scattering rates were calculated once beforehand, in 65 core-hours, which the runs below leave out."], "on r²SCAN": ["The guest is held so loosely that it would move by 0.19 Å (root mean square) along its softest direction at 300 K, against 0.03 Å in the pure crystal. Harmonic force constants describe that poorly, so these values are rough."], "on HSE06": ["The guest is held so loosely that it would move by 0.19 Å (root mean square) along its softest direction at 300 K, against 0.03 Å in the pure crystal. Harmonic force constants describe that poorly, so these values are rough.", "Left free, it lost some of the symmetry of r²SCAN's structure in the small supercell, but gained under 1 meV by that. The single k-point lacks that symmetry too and is the likely cause, so it was relaxed again with the symmetry held, and that is the structure used."], "on PBEsol": ["The guest is held so loosely that it would move by 0.23 Å (root mean square) along its softest direction at 300 K, against 0.03 Å in the pure crystal. Harmonic force constants describe that poorly, so these values are rough.", "Left free, it lost some of the symmetry of r²SCAN's structure in the small supercell, but gained only 2 meV by that. The single k-point lacks that symmetry too and is the likely cause, so it was relaxed again with the symmetry held, and that is the structure used."]}, "run_times": ["r²SCAN relaxation in VASP, 3 runs (65 to 217 atoms): 127 to 690 s each on 32 vCPUs (AMD EPYC).", "r²SCAN relaxation in VASP (65 atoms): 56 s on 16 vCPUs (Intel Xeon).", "r²SCAN force constants in VASP (65 atoms): 1,150 s on 16 vCPUs (AMD EPYC).", "the change in the force constants, and the supercell's stability, 4 runs: 1 to 2 s each on 4 vCPUs (AMD EPYC, Intel Xeon).", "r²SCAN force constants in VASP, 7 runs (217 atoms): 822 to 1,361 s each on 32 vCPUs (AMD EPYC, Intel Xeon).", "the change in the force constants, matched between the supercells, 3 runs: 1 to 2 s each on 4 vCPUs (AMD EPYC, Intel Xeon).", "the T-matrix, and the Boltzmann equation in phono3py, 3 runs: 255 to 283 s each on 16 vCPUs (Intel Xeon).", "the scattering's phase shifts, for any resonances, 3 runs: 76 to 112 s each on 16 vCPUs (AMD EPYC, Intel Xeon).", "HSE06 relaxation in VASP, 2 runs (65 atoms): 265 to 392 s each on 16 vCPUs (AMD EPYC).", "HSE06 single point, with the orbitals' phases, in VASP (65 atoms): 115 s on 16 vCPUs (Intel Xeon).", "HSE06 force constants in VASP, 2 runs (65 atoms): 781 to 3,057 s each on 16 vCPUs (AMD EPYC).", "PBEsol relaxation in VASP, 2 runs (65 atoms): 55 to 119 s each on 16 vCPUs (AMD EPYC, Intel Xeon).", "PBEsol force constants in VASP (65 atoms): 749 s on 16 vCPUs (AMD EPYC)."]}